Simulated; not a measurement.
{"formula": "Tl2MgPu3O12", "space_group": "C2/m", "property": "magnetic ground state among collinear orders", "method": {"name": "r²SCAN", "program": "dft", "known_error": "On compounds of Ce, Yb and the actinides in our tests, it told rightly whether a magnet has a net moment or is an antiferromagnet in 29 of 41, and gave moments to 30 of 43 that have no magnetic order."}, "notes": ["The moments are spins alone, and a site's is that within a sphere whose radius is about 0.4 of its atom's shortest bond.", "A label such as Pu2 counts that element's sites, in the structure's order.", "The values with spin–orbit coupling rest on a further run, with no atom moved and the spins started along c. All the others leave it out. A small change in an actinide's spin doesn't show that the coupling matters little.", "A partly filled 5f shell has several states in r²SCAN, and a calculation can end in one that is up to 0.1 eV per atom above the lowest, with another gap and another ranking of the magnetic orders. An order of the 5f electrons can distort a crystal far more here than it really does: in our tests it strained a cubic one by 3.5%.", "The moments on plutonium are the spins alone, without the orbital moment, which opposes the spin and is usually as large or larger. The real moments on plutonium, and their order, may be quite different, or they may vanish.", "r²SCAN puts the filled 5f levels of plutonium too high and the empty ones too low, so the real gap may be much wider than r²SCAN's, as it was by 1.5 to 2 eV in our tests of three dioxides.", "The ground state's band edges weren't searched for again with spin–orbit coupling, so its gap with that may be too wide. The ground state's two gaps alone don't show whether spin–orbit coupling has inverted the bands.", "With spin–orbit coupling a gap in r²SCAN is usually too narrow, unless the bands are inverted, so it needn't be nearer the real one than the gap without."], "caution": "Some of these results are doubtful; see the notes after them.", "values": {"magnetic_order": "antiferromagnetic", "kind_of_order_is_decided_in_this_method": false, "net_moment_μB_per_formula_unit": 0.0, "site_moments_μB": {"Pu2": [1.05, -1.05], "Pu1": [1.74, -1.74], "O1": [0.09, -0.09], "O3": [0.05, -0.05], "O4": [0.08, -0.08, 0.02, -0.02]}, "with_spin_orbit": {"sizes_of_spin_moments_μB": {"Pu": {"from": 0.97, "to": 1.59}}}, "without_it_on_the_same_k_points": {"sizes_of_spin_moments_μB": {"Pu": {"from": 1.05, "to": 1.74}}}, "list_of_orders_from_another_structure_or_filling": [{"order": "spins opposed in none of the Pu–Pu pairs at 3.89 Å, all at 6.20 Å and none at 6.74 Å", "energy_meV_per_magnetic_atom": -0.7}, {"order": "parallel spins", "energy_meV_per_magnetic_atom": 0}, {"order": "spins opposed in 2/3 of the Pu–Pu pairs at 3.89 Å, 1/3 at 6.20 Å and 2/3 at 6.74 Å", "energy_meV_per_magnetic_atom": 7.5}, {"order": "spins opposed in 2/3 of the Pu–Pu pairs at 3.89 Å, 2/3 at 6.20 Å and 2/3 at 6.74 Å", "energy_meV_per_magnetic_atom": 7.5}, {"order": "the ground state's order (spins opposed in 2/3 of the Pu–Pu pairs at 3.89 Å, 1/3 at 6.20 Å and 1/3 at 6.74 Å)", "energy_meV_per_magnetic_atom": 29}]}, "structure": {"cell": {"a": 12.515, "b": 7.867, "c": 7.281, "beta": 120.56}, "sites": [["Tl", "4i", 0.3404, 0, 0.5064], ["Mg", "2a", 0, 0, 0], ["Pu", "2c", 0, 0, 0.5], ["Pu", "4e", 0.25, 0.25, 0], ["O", "4i", 0.064, 0, 0.3229], ["O", "4i", 0.3175, 0, 0.0697], ["O", "8j", 0.1294, 0.1858, 0.0594], ["O", "8j", 0.133, 0.201, 0.6809]], "relaxed_in": "r²SCAN", "starting_structure": "a calculated one from the Alexandria database"}, "ground_state": {"method": "r²SCAN", "program": "dft", "energy_above_hull_meV_per_atom": 103}, "notes_on_the_results": {"notes": ["By their coarse meshes of k-points, the list's energies can be several meV off.", "The runs in the list of orders had another structure, spin state or filling of the orbitals than the ground state, so their energies don't measure the coupling of its spins.", "The crystal's relaxation began in space group R-3m with 18 atoms in the primitive cell, and didn't keep that symmetry.", "The magnetic order is undecided, since the lowest states are too close to rank with confidence. One of them has a net moment of 4.0 μB per formula unit, and the values are for another. Spins are opposed in half of the Pu1–Pu2 pairs at 3.92 Å and in all of the Pu2–Pu2 pairs at 3.93 Å. The spins form (010) layers 2.0 Å apart, two up and two down.", "This is the lowest state found from seven collinear starts. The list's distances and energies, per Pu, are from rougher runs with fewer k-points, on the structure to which parallel spins first relaxed. With the two compared states relaxed and with the full k-points, this state lies 1.0 meV per Pu below parallel spins. The order that is lowest in the list has no final run to set against this one, so the pattern of the opposed spins is in doubt. The gap depends on the order: in r²SCAN and on the same k-points, another state, with a net moment of 4.0 μB per formula unit, has a gap that is 0.12 eV narrower. The list leaves out further states, from +29 up. In the list, the state at 0 is a metal.", "This order ends lower than in the list, after a relaxation that strains the crystal by up to 1.3% and shifts atoms by up to 0.69 Å.", "Parallel spins gain 64 meV per Pu by a distortion that changes the crystal's symmetry, to which an opposed order led, and the comparison allows for that. Much of that gain may come from another filling of the f orbitals, and not from the atoms' moves."]}}